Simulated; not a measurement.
{"formula": "Li2CuO2", "space_group": "C2/m", "property": "magnetic ground state among collinear orders", "method": {"name": "r²SCAN", "program": "dft", "known_error": "On insulators without a U in our tests, it told rightly whether a magnet has a net moment or is an antiferromagnet in 124 of 135, missed measured ordered moments by 0.4 μB on average, and gave an order to 9 of 22 that really have none. Its competing phases and elements may have used any of our builds. Put on one zero, their energies agreed within 0.13 meV per atom in nine of ten, but about one magnetic run in fifty ended in another state."}, "notes": ["The moments are spins alone, and a site's is that within a sphere whose radius is about 0.4 of its atom's shortest bond.", "A real form can lie above another if it is made at high pressure or temperature. DFT can also misrank two forms, as r²SCAN puts rutile above anatase, and hcp Co above bcc.", "r²SCAN binds monovalent Cu in oxides too weakly against divalent Cu and the metal, by about 0.1 eV for each Cu atom in our test against measurement. So it makes Cu₂O unstable against CuO and Cu, though the real one is stable."], "caution": "Some of these results are doubtful; see the notes after them.", "structure": {"cell": {"a": 6.322, "b": 2.822, "c": 5.256, "beta": 103.1}, "sites": [["Li", "4i", 0.3272, 0, 0.3573], ["Cu", "2a", 0, 0, 0], ["O", "4i", 0.3936, 0, 0.7441]], "relaxed_in": "r²SCAN", "starting_structure": "a calculated one from the Materials Project"}, "values": {"magnetic_order": "antiferromagnetic", "kind_of_order_is_decided_in_this_method": true, "net_moment_μB_per_formula_unit": 0.0, "site_moments_μB": {"Cu": [0.63, -0.63], "O": [0.17, -0.17, 0.0]}, "list_of_orders": [{"order": "the ground state's order (spins opposed in half of the Cu–Cu pairs at 2.82 Å, 1/4 at 3.46 Å, none at 5.25 Å and 3/4 at 5.28 Å)", "energy_meV_per_magnetic_atom": -7.1}, {"order": "spins opposed in none of the Cu–Cu pairs at 2.82 Å, all at 3.46 Å, none at 5.25 Å and all at 5.28 Å", "energy_meV_per_magnetic_atom": -6.5}, {"order": "spins opposed in half of the Cu–Cu pairs at 2.82 Å, 1/4 at 3.46 Å, all at 5.25 Å and 3/4 at 5.28 Å", "energy_meV_per_magnetic_atom": -6.4}, {"order": "spins opposed in none of the Cu–Cu pairs at 2.82 Å, none at 3.46 Å, all at 5.25 Å and none at 5.28 Å", "energy_meV_per_magnetic_atom": -5.7}, {"order": "parallel spins", "energy_meV_per_magnetic_atom": 0}, {"order": "spins opposed in all of the Cu–Cu pairs at 2.82 Å, half at 3.46 Å, all at 5.25 Å and half at 5.28 Å", "energy_meV_per_magnetic_atom": 14.1}]}, "measured": ["Measured on Li2CuO2 (Immm): saturation moment per atom 0.198 μB (single crystal, in a saturating field, 1.45 K, pulsed-field magnetization to 60 T)."], "ground_state": {"method": "r²SCAN", "program": "dft", "energy_above_hull_meV_per_atom": 31}, "notes_on_the_results": {"notes": ["By their coarse meshes of k-points, the list's energies can be several meV off.", "The crystal lies 31 meV per atom above another structure of this formula, a measured one (COD 1006072) in space group Immm.", "Spins are opposed in half of the Cu–Cu pairs at 2.82 Å and in 1/4 at 3.46 Å. The spins form (110) layers 2.6 Å apart, two up and two down.", "This is the lowest state found from nine collinear starts. The list's distances and energies, per Cu, are from rougher runs with fewer k-points, on the structure relaxed from parallel spins. With the two compared states relaxed and with the full k-points, this state lies 7.4 meV per Cu below parallel spins. The list leaves out further states, from −3.0 up.", "By our own fit to the orders' energies, the couplings compete. So a non-collinear order, which this search leaves out, is likely to be lower.", "Without a U, the gap in r²SCAN of a compound with moments on an open d shell can be several times too narrow."]}}